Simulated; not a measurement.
{"formula": "Ho3PON4", "space_group": "I4/mcm", "property": "large polarons", "method": {"name": "r²SCAN, by Fröhlich's model and Feynman's solution of it, from the band masses, the Born charges and the vibrations at Γ", "program": "our DFT code", "known_error": "In our tests on six simple semiconductors and halides, the electrons' coupling lay within 20% of the value that follows from measurements in five (listed by Devreese, arXiv:cond-mat/0004497) and was half of it in CuCl (whose measured phonon we took from memory), and holes, edges of d or f bands and compounds of Pb, Bi or Po weren't tested; none of those tests used our PAW files with 4f in the core."}, "notes": ["The remaining notes are on the crystal's structure and ground state.", "Ho is calculated as trivalent, with its 4f electrons held in the core, so their moment and levels are left out. Its PAW file is pslibrary's, regenerated with an added f projector that was set by agreement with VASP.", "The gap in r²SCAN is usually too narrow, but the 4f levels that are left out, above all Pr's and Tb's, can really lie inside a wide gap, and make the real one narrower still."], "caution": "Some of these results are doubtful; see the notes after them.", "structure": {"cell": {"a": 6.302, "c": 10.531}, "sites": [["Ho", "4a", 0, 0, 0.25], ["Ho", "8h", 0.1747, 0.6747, 0], ["P", "4b", 0, 0.5, 0.25], ["O", "4c", 0, 0, 0], ["N", "16l", 0.142, 0.642, 0.3495]], "relaxed_in": "r²SCAN", "starting_structure": "a calculated one from the Open Quantum Materials Database"}, "values": {"electron_frohlich_coupling": null, "electron_polaron_binding_meV": null, "electron_polaron_mass_m_e": null, "hole_frohlich_coupling": null, "hole_polaron_binding_meV": null, "hole_polaron_mass_m_e": null, "mean_longitudinal_polar_phonon_meV": null}, "ground_state": {"method": "r²SCAN", "program": "our DFT code", "energy_above_hull_meV_per_atom": 0, "magnetic_order_without_4f_moments": "none"}, "notes_on_the_results": {"notes": ["A vibration at Γ is imaginary, at 37i cm⁻¹, so the crystal would distort. That vibration's kinetic energy is 68% Ho and 26% O. The model can't be solved with that vibration. ε∞, which doesn't depend on the vibrations, is 6.25."]}, "run_times": {"this_property": ["Our DFT code, r²SCAN DFPT Γ-point phonons, permittivity and Born charges with their ground state (18 atoms, 75 k-points, 144-point k-mesh for the field's response in a reduced basis): 6.0 min on 16 vCPUs (AMD EPYC).", "Our DFT code, r²SCAN DFPT Γ-point phonons with their ground state (18 atoms, 288 k-points): 11 min on 16 vCPUs (AMD EPYC).", "Our DFT code, r²SCAN single point with band energies, 2 runs (18 atoms, 75 k-points): 16 s (bands at 49 k-points) and 16 s (bands at 42 k-points) on 4 vCPUs (Intel Xeon).", "Together these used 4.7 vCPU-hours."]}}